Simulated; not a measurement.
{"formula": "Nb2Rh3Pt", "space_group": "Cmmm", "property": "optical response and colour of a metal", "method": {"name": "r²SCAN", "program": "dft", "known_error": "In our tests on 21 metals, its reflectance near 633 nm missed the measured one by 4 percentage points in the median, but by 19 to 28 in copper, TiN and AuAl₂, and in an earlier test by 38 in VN."}, "notes": ["The spectrum is that of independent particles, without local fields or spin–orbit coupling. The free electrons' damping isn't calculated, but taken as 0.1 eV. The transitions between bands are smeared by 0.1 eV, and their lifetimes, which would smooth peaks and dips, are left out.", "A reflectance is a flat surface's at normal incidence, and the colour is that of its mirror reflection in daylight. They and ε are means over polarisations. The film is free-standing and has that mean ε, and the sunlight is AM1.5G. The sphere is far smaller than the wavelength, and a value for a range is a mean over photon energy. The dip is the lowest clear local minimum from 390 to 750 nm, and its place is only rough.", "The lowest plasmon is taken as the first energy at which ε₁ rises through zero with an ε₂ under 2, or under 5 if that zero is sharp. The strongest peak of energy loss can lie far higher. Over 8 eV ε₁ often grazes zero, so the plasmon can be many eV wide, and another zero could have counted. Its energy hasn't been tested against measurement."], "structure": {"cell": {"a": 3.946, "b": 12.05, "c": 3.823}, "sites": [["Nb", "4i", 0, 0.3413, 0], ["Rh", "2c", 0.5, 0, 0.5], ["Rh", "4j", 0, 0.1673, 0.5], ["Pt", "2a", 0, 0, 0]], "relaxed_in": "r²SCAN", "starting_structure": "a calculated one from the Alexandria database"}, "values": {"unscreened_plasma_energy_of_free_electrons_eV": 4.09, "least_unscreened_plasma_energy_over_polarisations_eV": 3.73, "polarisation_of_plasmon_and_onset": "along a", "lowest_plasmon_eV": 9.64, "interband_onset_eV": null, "reflectance_percent": {"450 nm": 60, "550 nm": 62, "633 nm": 63, "650 nm": 63}, "permittivity_at_633_nm": {"ε1": 3.0, "ε2": 40}, "dip_in_reflectance": {"wavelength_nm": 460, "reflectance_percent": 60}, "interband_ε2": {"0.5 eV": 61, "0.75 eV": 49, "1 eV": 47, "1.25 eV": 38, "1.5 eV": 42, "2 eV": 39, "3 eV": 30, "5 eV": 9.8}, "colour_CIELAB": {"L*": 83, "a*": 0, "b*": 1, "C*": 1}, "sunlight_absorbed_by_an_opaque_piece_percent": 37, "daylight_through_a_10_nm_film_percent": 11, "width_of_hyperbolic_range_eV": 0.0, "absorption_of_a_small_sphere_in_water_um2_per_um3": {"400 to 700 nm": 7.7, "700 to 1350 nm": 2.9}, "mean_interband_ε2_from_800_to_2500_nm": 45}, "ground_state": {"method": "r²SCAN", "program": "dft", "energy_above_hull_meV_per_atom": 50, "magnetic_order": "none"}, "notes_on_the_results": {"notes": ["The free electrons' plasma energy is 4.09 eV (4.7 along a, 3.7 along b and 3.8 along c). The plasmon is given for light polarised along a, where the crystal conducts best. That polarisation's ε₁ first rises through zero at 1.26 eV, but with an ε₂ of 37 that is too damped to count as a plasmon. The lowest zero that is sharp, or has little loss, is the plasmon at 9.64 eV.", "For light polarised along a, the ε₂ of the transitions between bands is already over 1 at 0.3 eV, the lowest energy that is looked at, so no onset is given. A clear window, in which it stays under 1 just above the plasmon, is looked for only where the plasmon lies under 5 eV.", "At 633 nm, by axis, ε is 5.2 + 38i along a, −3.7 + 48i along b and 7.6 + 35i along c. Depending on the polarisation, it reflects 62% along a, 68% along b and 59% along c, a contrast of 9 points.", "The absorption of a small sphere of it in water has no strong, clear peak between 0.5 and 5 eV, but rises to 41 μm² per μm³ by 5 eV. The sphere's plasmon needs ε₁ near −3.5 and a small ε₂.", "From 1.89 eV to 3.08 eV, ε₁ is negative for one polarisation and positive for another, and that is the widest of several such stretches. But to count as hyperbolic it has to be larger in size than ε₂ in both, and no such range is 0.05 eV wide. Within that stretch it comes nearest at 2.60 eV, where ε is −5.3 + 31i along a, −0.88 + 28i along b and 6.8 + 31i along c."]}, "run_times": {"this_property": ["r²SCAN single point with independent-particle optics (6 atoms, 648 k-points, 108 bands, k·p interpolation between the k-points): 90 s on 4 vCPUs (AMD EPYC)."]}}